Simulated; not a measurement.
{"formula": "Ag2CdSnBr6", "space_group": "R3", "property": "effective masses", "method": {"name": "r²SCAN+rVV10 without spin–orbit coupling or phonons, as the bare bands' conductivity masses, averaged over each edge's carriers at 300 K", "program": "The DFT code and BoltzTraP2 26.3.1", "known_error": "In our tests against HSE06 with spin–orbit coupling, r²SCAN's mean masses were 8% off for the electrons of 12 semiconductors and 13% off for the holes of nine, which were mostly too light."}, "notes": ["A carrier's mass is the harmonic mean over directions.", "The distance to the next band is the least at one k-point, among the states within 0.1 eV of the edge.", "Spin–orbit coupling on its heavy atoms can change the masses markedly.", "Coordinates of k are in the reciprocal axes of the conventional cell.", "The remaining notes are on the crystal's structure and ground state.", "r²SCAN+rVV10 puts Cu's and Ag's filled d levels too high, so such a compound's gap is typically 1 to 2 eV too narrow, and can close."], "values": {"electron_mass_mₑ": 1.0, "electron_masses_by_direction_mₑ": {"in the ab plane": 1.2, "along c": 0.79}, "electron_density_of_states_mass_mₑ": 2.5, "effective_density_of_conduction_states_at_300_K_per_cm3": 1e+20, "conduction_bottom_at": "zone-boundary point k = (0.5, 0, 0.5)", "distance_to_the_next_conduction_band_eV": 0.85, "hole_mass_mₑ": 1.1, "hole_masses_by_direction_mₑ": {"in the ab plane": 1.2, "along c": 0.95}, "hole_density_of_states_mass_mₑ": 2.7, "effective_density_of_valence_states_at_300_K_per_cm3": 1.1e+20, "valence_top_at": "zone-boundary point k = (0, 0.5, 1)", "distance_to_the_next_valence_band_eV": 0.33}, "structure": {"cell": {"a": 7.12, "c": 19.647}, "sites": [["Ag", "3a", 0, 0, 0], ["Ag", "3a", 0, 0, 0.4914], ["Cd", "3a", 0, 0, 0.6825], ["Sn", "3a", 0, 0, 0.1859], ["Br", "9b", 0.0135, 0.6988, 0.5927], ["Br", "9b", 0.0085, 0.3345, 0.7548]], "relaxed_in": "r²SCAN+rVV10", "starting_structure": "a calculated one from the Alexandria database"}, "ground_state": {"method": "r²SCAN+rVV10", "program": "dft", "energy_above_hull_meV_per_atom": 42, "magnetic_order": "none"}, "run_times": {"this_property": ["r²SCAN+rVV10 single point with band energies (10 atoms, 50 k-points, bands at 40 k-points): 32 s on 4 vCPUs (AMD EPYC).", "r²SCAN+rVV10 single point with band energies, 4 runs (10 atoms, 50 k-points): from 22 s (bands at 262 k-points) to 27 s (bands at 320 k-points) on 16 vCPUs (Intel Xeon), summing to 1.7 min.", "BoltzTraP2, band interpolation and Boltzmann transport (10 atoms, 3 bands, 554 irreducible k-points): 5 s on 4 vCPUs (AMD EPYC).", "Together these used 29 vCPU-minutes."]}}